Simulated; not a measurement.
{"formula": "HfZr3Zn2", "space_group": "P4/mmm", "property": "relaxed structure and formation energy", "method": {"name": "r²SCAN", "program": "dft", "known_error": "On alloys and other crystals with few anions or none in our tests, it missed measured formation enthalpies by 0.05 eV per atom and volumes by 1.5% on average. Its competing phases and elements may have used any of our builds. Put on one zero, their energies agreed within 0.13 meV per atom in nine of ten, but about one magnetic run in fifty ended in another state."}, "notes": ["A learned potential took the relaxation's first steps, and DFT finished it. No distortion of lower symmetry was looked for, except any that an order of spins or orbitals brings, so the crystal may be unstable against one.", "The values with spin–orbit coupling rest on a further run, with no atom moved. All the others leave it out.", "The hull is built from a list of measured and predicted phases of these elements, in the same method. Most of those were relaxed by a learned potential and then loosely by DFT, which in a few left the potential's cell as it was.", "In our tests the cohesive energies of 22 transition metals missed by 0.4 eV per atom on average, and a compound carries its elements' errors in proportion.", "The states at the Fermi level are averaged over about 0.1 eV.", "A label such as Zr1 counts that element's sites, in the structure's order.", "The formation energy is relative to hcp Hf, ω-Zr (lower in r²SCAN than its usual form) and hcp Zn.", "Our list of phases has no other structure of this formula, so none was compared."], "structure": {"cell": {"a": 3.213, "c": 11.616}, "sites": [["Hf", "1a", 0, 0, 0], ["Zr", "1d", 0.5, 0.5, 0.5], ["Zr", "2h", 0.5, 0.5, 0.1877], ["Zn", "2g", 0, 0, 0.3462]], "relaxed_in": "r²SCAN", "before_relaxation": {"source": "a calculated one from the Alexandria database", "space_group": "P4/mmm", "cell": {"a": 3.18, "c": 11.998}, "sites": [["Hf", "1a", 0, 0, 0], ["Zr", "1d", 0.5, 0.5, 0.5], ["Zr", "2h", 0.5, 0.5, 0.1849], ["Zn", "2g", 0, 0, 0.3451]]}}, "values": {"formation_energy_eV_per_atom": -0.195, "energy_above_hull_meV_per_atom": 28, "cohesive_energy_eV_per_atom": 4.59, "band_gap_eV": 0.0, "states_at_fermi_level_per_eV_per_atom": 0.79, "unenhanced_sommerfeld_coefficient_mJ_per_K2_per_mol_of_atoms": 1.86, "density_g_per_cm3": 8.07, "volume_Å3_per_atom": 19.99, "magnetic_order": "none", "formation_energy_with_spin_orbit_eV_per_atom": -0.197, "band_gap_with_spin_orbit_eV": 0.0, "states_at_fermi_level_with_spin_orbit_per_eV_per_atom": 0.81, "dimensions_of_bonding": 3, "is_polar": false, "nearest_neighbours_Å": {"Zr–Zn": 2.89, "Hf–Zr": 3.15}, "neighbours": {"Hf": "8 Zr at 3.15 Å and 4 Hf at 3.21 Å [cuboctahedron]", "Zr1": "8 Zn at 2.89 Å and 6 Zr (4 at 3.21 and 2 at 3.63 Å)", "Zr2": "4 Zn at 2.92 Å, 4 Hf at 3.15 Å and 5 Zr (4 at 3.21 and 1 at 3.63 Å)", "Zn": "8 Zr (4 at 2.89 and 4 at 2.92 Å) and 4 Zn at 3.21 Å"}, "lowest_mixture_of_other_formulas": [{"formula": "ZrZn", "space_group": "Pm-3m", "share_of_atoms": 0.6, "formation_energy_eV_per_atom": -0.322, "structure_is_from": "the Materials Project"}, {"formula": "HfZr2", "space_group": "P6/mmm", "share_of_atoms": 0.3, "formation_energy_eV_per_atom": -0.03, "structure_is_from": "OQMD"}, {"formula": "Hf2Zn", "space_group": "I4/mmm", "share_of_atoms": 0.1, "formation_energy_eV_per_atom": -0.202, "structure_is_from": "the Materials Project"}], "energy_above_that_mixture_meV_per_atom": 28}, "notes_on_the_results": {"notes": ["The relaxed crystal is itself among the listed phases, one from Alexandria.", "No lower state came from starting with parallel or opposed spins."]}, "run_times": {"relaxation_and_ground_state": ["The learned potential PET-MAD, first guess at the structure, which DFT may not use (6 atoms): 14 s on 4 vCPUs (AMD EPYC).", "r²SCAN single point, 17 runs: from 7 s (6 atoms, 256 k-points, light settings) to 23 s (12 atoms, 128 k-points, spin-polarised, light settings) on 4 vCPUs (AMD EPYC), summing to 4.0 min.", "r²SCAN relaxation (6 atoms, 324 k-points, 4 steps): 14 s on 4 vCPUs (AMD EPYC).", "r²SCAN single point with band energies (6 atoms, 392 k-points, bands at 168 k-points): 19 s on 4 vCPUs (AMD EPYC).", "r²SCAN single point with density of states (6 atoms, 243 k-points, 1,944-point k-mesh for the density of states): 14 s on 4 vCPUs (AMD EPYC).", "r²SCAN+SOC single point with density of states (6 atoms, 243 k-points, 1,944-point k-mesh for the density of states): 22 s on 16 vCPUs (AMD EPYC).", "Together these used 26 vCPU-minutes."]}}